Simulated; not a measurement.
{"step": "TaCp2(NH)* → TaCp2N* + H*", "abbreviations": {"Cp": "cyclopentadienyl, C5H5"}, "face": "ε-TaN(10-11)", "about": "Part of a network of reactions for the thermal atomic layer deposition of TaN on itself. The slab was cut from the crystal at rev-vdW-DF2's lattice (a = 5.210, c = 2.913 Å), and is 9.2 Å thick, with its lowest 58% of atoms held and N outermost. In rev-vdW-DF2 it had the lowest surface energy of 12 endings with the film's own formula, of 4 low-index faces that aren't polar, each in its smallest cell. In rev-vdW-DF2's tests of this slab with Cl, CO and an adatom, a finer k-mesh than the energies' moved an energy of adsorption by up to 0.02 eV (0.7%), a wider cell (where the site was the same) by 0.006 eV (0.3%), and more held layers by 0.03 eV (1.1%), where the percentages are of those energies' mean size. Vibrations are taken on a rigid slab, so by the reduced mass the stretch of a bond to one of its N, other than H's, can be a quarter or more too low. The film is taken to be this form of the crystal, though it may grow in another, or be amorphous.", "method": "Plane-wave PAW DFT in our DFT code. rev-vdW-DF2 made the structures and vibrations, from starts that learned potentials proposed, and r²SCAN+rVV10, optB88-vdW and RPBE are single points on those structures. optB88-vdW is close kin to rev-vdW-DF2, so their agreement shows little, and RPBE has no dispersion, so it binds large fragments too weakly. A star marks what is adsorbed. Each fragment is alone in its cell on a clean face, where a film that grows is crowded and rough. Energies are electronic, with no zero-point energy unless they say so. The slab is Ta84N84, with its lowest 98 atoms held, in a cell of 1.96 nm² by 27.5 Å, with a dipole correction. Its k-mesh is 2×2 shifted for structures and 2×2 shifted for energies, which are extrapolated from a Gaussian smearing of 0.2 eV. Each energy had a search for lower electronic states. rev-vdW-DF2's also tested for a magnet, and the other methods have spin only where it found one. Wavenumbers are with the slab held still, so by the reduced mass the stretch of a bond to one of its atoms is too low, by up to about half where that atom is much the lighter. Reactants and products are each at their lowest found, and apart, from runs that aren't among those timed here. Atoms count as bonded within 1.22 times the sum of their covalent radii plus 0.1 Å, and hollows of different stacking aren't told apart.", "search": "The learned potential PET-MAD began 18 scans and 40 guesses with the bonds half made, and refined the lowest, which it also tried at 24 other places. Another learned potential climbed from 32 copies of the lowest tops. DFT tried 3 of the lowest paths, and a lower one may exist. Moves between sites and conformers are taken to be faster than the step. One calculator jumped between all these structures, which is the likely cause of any warning on its trajectory's energy.", "known_errors": ["Against 15 barriers of small molecules on Ru, Rh, Ir and NiAl, derived from measurements (three are those of functionals that match molecular beams, one of them RPBE), the mean absolute error was 0.41 eV (46% of the mean size) in rev-vdW-DF2, 0.50 (55%) in r²SCAN+rVV10, 0.35 (39%) in optB88-vdW and 0.16 (18%) in RPBE. On average rev-vdW-DF2 put the 7 from the gas 0.56 eV (77%) too low, the 5 splittings on the surface 0.29 eV (31%) too low and the 3 recombinations 0.28 eV (22%) too high. In rev-vdW-DF2, 29 differences between them of over 0.2 eV (0.87 on average) were 58% off, and 86% had the right sign. So rev-vdW-DF2 missed our pass mark (0.2 eV and 25%, with differences under 50% off and 85% right in sign). RPBE met it. Trends between faces are barely tested. No measured case had a halogen, a precursor or a large ligand, or was on Mo or a silicide.", "In all 26 whole reactions that were checked against tabulated enthalpies (of metal halides, carbonyls and RuO₄), all four methods put the way from the gaseous precursor to the film too far uphill, by a mean 1.6 to 1.9 eV a molecule (47% to 57% of the mean size). Their spread doesn't show this error, and how it's shared among the steps is unknown.", "A random 162 steps were searched again on PET-MAD alone, about three times as hard and from another seed. In rev-vdW-DF2 its top was over 0.1 eV lower (about 14% of a typical barrier) in 24, and that much higher in 11. Only 10 of the lower ones were converged saddles that lead to the products, and those were at most 0.5 eV lower.", "As a test of the program alone, VASP made r²SCAN+rVV10 single points on the same structures for 1099 steps of smaller fragments without spin. Its barriers differed from our DFT code's by a mean 0.004 eV (0.6% of their mean size), and by at most 0.03."], "outcome": "The top is a saddle that was converged on DFT's forces, with a negative curvature along its mode. DFT relaxations from its two sides gave the structures before and after it. Those could stop at 0.05 eV/Å, so either may be a shelf and no true minimum.", "top_above_the_reactants_eV": {"rev-vdW-DF2": 1.44, "r²SCAN+rVV10": 1.53, "optB88-vdW": 1.46, "RPBE": 1.37, "range": "0.16 eV, 11% of their mean size (0.09 eV without RPBE)"}, "reaction_energy_eV": {"rev-vdW-DF2": -0.49, "r²SCAN+rVV10": -0.56, "optB88-vdW": -0.67, "RPBE": -0.8, "range": "0.31 eV, 49% of their mean size (0.18 eV without RPBE)", "signs": "agree"}, "rates": {"about": "By transition-state theory, at kT/h over the highest in free energy of the top and the two sides, with no tunnelling, diffusion or count of equivalent paths. Where two fragments meet, a constant is per site, and is to be multiplied by both coverages. The adsorbate's atoms vibrate harmonically on a rigid slab, with imaginary modes and those under 50 cm⁻¹ raised to that, which understates the entropy of what is loosely bound.", "°C": [200, 300, 400], "forward": {"rev-vdW-DF2_zero_point_change_to_the_top_eV": -0.17, "rev-vdW-DF2_prefactor_over_the_top_at_300_°C_per_s": "1.5e+13", "log10_rate_constant_per_s": {"rev-vdW-DF2": [-0.4, 2.0, 3.7], "r²SCAN+rVV10": [-1.3, 1.3, 3.1], "optB88-vdW": [-0.6, 1.9, 3.6], "RPBE": [0.3, 2.6, 4.2], "range": [1.6, 1.3, 1.1], "range_without_RPBE": [0.9, 0.7, 0.6]}}, "backward": {"rev-vdW-DF2_zero_point_change_to_the_top_eV": 0.02, "rev-vdW-DF2_prefactor_over_the_top_at_300_°C_per_s": "2.4e+12", "log10_rate_constant_per_s": {"rev-vdW-DF2": [-8.4, -4.7, -2.2], "r²SCAN+rVV10": [-10.0, -6.1, -3.4], "optB88-vdW": [-10.5, -6.5, -3.7], "RPBE": [-11.0, -6.9, -4.0], "range": [2.6, 2.2, 1.8], "range_without_RPBE": [2.1, 1.8, 1.5]}}}, "in_rev-vdW-DF2": {"apart": {"TaCp2(NH)*": "Ta to 2 N and 4 Ta; C to 2 Ta (×2); C to 1 N and 2 Ta; C to 1 Ta (×2); N to 2 Ta", "TaCp2N*": "Ta to 1 N and 2 Ta; C to 1 Ta (×4); H to 1 Ta; C to 2 Ta; N to 2 Ta", "H*": "H to 2 Ta"}, "along_the_path": {"before": {"eV_against_the_top_on_the_structures_mesh": -1.23, "parting_N22–H23_Å": 1.02, "bonded": "Ta to 2 N and 4 Ta; C to 2 Ta (×2); C to 1 N and 2 Ta; C to 1 Ta (×2); N to 2 Ta"}, "top": {"eV_against_the_top_on_the_structures_mesh": 0.0, "parting_N22–H23_Å": 1.4, "bonded": "Ta to 2 N and 4 Ta; C to 2 Ta (×2); C to 1 N and 2 Ta; C to 1 Ta (×2); N to 2 Ta; H to 1 Ta"}, "after": {"eV_against_the_top_on_the_structures_mesh": -0.87, "parting_N22–H23_Å": 2.25, "bonded": "Ta to 2 N and 4 Ta; C to 2 Ta (×2); C to 1 N and 2 Ta; C to 1 Ta (×2); N to 2 Ta; H to 3 Ta"}}, "at_the_top": {"bonds_to_the_slab_Å": {"Ta1–N(s)": [2.07, 2.13], "Ta1–Ta(s)": [2.92, 2.94, 3.14, 3.38], "C12–Ta(s)": [2.34, 2.42], "C14–Ta(s)": [2.34, 2.36], "C16–N(s)": [1.5], "C16–Ta(s)": [2.63, 2.71], "C18–Ta(s)": [2.36], "C20–Ta(s)": [2.33], "N22–Ta(s)": [2.12, 2.21], "H23–Ta(s)": [1.96]}, "own_bonds_Å": {"Ta1–C2": 2.51, "Ta1–C4": 2.5, "C2–C4": 1.41, "Ta1–C6": 2.5, "C4–C6": 1.42, "Ta1–C8": 2.49, "C6–C8": 1.41, "Ta1–C10": 2.5, "C2–C10": 1.42, "C8–C10": 1.42, "C12–C14": 1.52, "C14–C16": 1.59, "Ta1–C18": 2.62, "C16–C18": 1.55, "Ta1–C20": 2.75, "C12–C20": 1.52, "C18–C20": 1.5, "Ta1–N22": 2.03}, "bader_charge_e": -1.06, "bader_charges_e": {"Ta1": 2.03, "C2": -0.12, "C4": -0.13, "C6": -0.13, "C8": -0.16, "C10": -0.16, "C12": -0.44, "C14": -0.47, "C16": 0.31, "C18": -0.39, "C20": -0.34, "N22": -1.34}, "work_function_eV": {"clean": 4.27, "with_it": 3.78}, "d_band_centre_of_the_bonded_atoms_when_clean_eV": 0.94, "largest_move_of_a_slab_atom_Å": 0.24, "wavenumbers_cm-1": "1436i 59 85 99 120 139 157 228 237 255 267 275 306 365 398 404 454 462 503 521 585 593 638 664 738 752 773 791 802 802 819 831 834 871 875 888 894 905 927 996 1008 1024 1031 1060 1063 1072 1131 1146 1162 1217 1231 1254 1265 1267 1349 1363 1370 1427 1440 2865 2890 2963 2976 3061 3118 3129 3137 3148 3162", "structure_Å": "Ta1 0.00 0.00 1.14; C2 0.73 -0.52 3.49; H3 1.77 -0.31 3.73; C4 0.23 -1.72 2.94; H5 0.83 -2.60 2.70; C6 -1.16 -1.57 2.71; H7 -1.83 -2.29 2.26; C8 -1.52 -0.26 3.10; H9 -2.51 0.19 3.02; C10 -0.35 0.39 3.58; H11 -0.30 1.40 3.98; C12 -1.38 3.94 1.08; H13 -2.15 4.34 1.77; C14 -0.14 4.80 0.84; H15 -0.09 5.73 1.44; C16 1.14 3.93 1.21; H17 1.63 4.41 2.08; C18 0.57 2.52 1.55; H19 1.04 2.18 2.48; C20 -0.93 2.56 1.53; H21 -1.49 2.24 2.41; N22 1.99 0.10 0.76; H23 3.22 -0.43 0.35; Ta(s) -1.36 -0.95 -1.27; Ta(s) -1.72 2.29 -0.65; Ta(s) 2.00 -1.46 -0.79; N(s) -0.22 0.85 -0.80; Ta(s) 1.68 1.84 -0.42; N(s) 0.08 -1.77 0.08; Ta(s) -1.91 5.55 -0.53; Ta(s) 0.79 4.65 -1.30; N(s) 2.16 3.79 0.12"}}, "notes": ["Whatever has over nine atoms other than H is in a wider cell than the rest. Each energy is taken against its own cell's clean slab."], "doubts": ["Some of these results are doubtful; see the notes after them."], "notes_on_the_results": {"doubts": ["TaCp2N* has a ring that lies on the slab, and holds its Ta by only one carbon, so it's well on the way to splitting."]}, "run_times": ["a search for a fragment's poses with the learned potential PET-MAD (191 atoms): 2,851 s on 16 vCPUs (Intel Xeon).", "a search for a step's saddles with the learned potential PET-MAD (191 atoms): 1,478 s on 16 vCPUs (AMD EPYC).", "rev-vdW-DF2 search for a saddle and its ends in our DFT code, with the learned potential PET-MAD choosing the steps, 2 runs (191 atoms): 3,022 to 6,841 s each on 16 vCPUs (AMD EPYC).", "rev-vdW-DF2 relaxation of a slab in our DFT code (168 atoms): 202 s on 16 vCPUs (Intel Xeon).", "a run of our DFT code that needed more memory, 2 runs (168 to 191 atoms): 312 to 487 s each on 16 vCPUs (AMD EPYC).", "rev-vdW-DF2 single point on a slab in our DFT code, with a search for lower electronic states, 2 runs (168 to 191 atoms): 890 to 1,860 s each on 32 vCPUs (AMD EPYC, Intel Xeon).", "r²SCAN+rVV10 single point on a slab in our DFT code, with a search for lower electronic states, 2 runs (168 to 191 atoms): 633 to 1,000 s each on 16 vCPUs (AMD EPYC, Intel Xeon).", "optB88-vdW single point on a slab in our DFT code, with a search for lower electronic states, 2 runs (168 to 191 atoms): 496 to 563 s each on 16 vCPUs (Intel Xeon).", "RPBE single point on a slab in our DFT code, with a search for lower electronic states, 2 runs (168 to 191 atoms): 293 to 431 s each on 16 vCPUs (Intel Xeon).", "rev-vdW-DF2 single point on a slab in our DFT code, with a search for lower electronic states (168 atoms): 192 s on 16 vCPUs (AMD EPYC).", "searches for saddles and their ends with a learned potential, and not DFT (191 atoms): 30 s on one shared H100.", "rev-vdW-DF2 force constants of an adsorbate by finite differences in our DFT code, 4 runs (191 atoms): 4,288 to 9,692 s each on 16 vCPUs (AMD EPYC, Intel Xeon)."]}